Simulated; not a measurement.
{"property": "binding of a point defect to a dislocation", "host": "SiC", "host_structure": "zinc-blende", "dislocation": "30° Shockley partial", "burgers_vector": "1/6⟨112⟩, 1.78 Å long", "line": "⟨110⟩", "glide_plane": "{111}", "core": "C core", "form": "glide set, with its core atoms paired along the line", "defect": "interstitial F", "series": ["Interstitials at the 30° Shockley partial (C core) in 3C-SiC, by defect", "Interstitial F at the dislocations of 3C-SiC, by dislocation"], "definition": "The defect's energy in the perfect crystal less that at its best place found at the core, each over the same cell without it, so that a positive value means attraction. The defect is defined by the atoms added and removed, and may take any shape. The main value has the Fermi level at the middle of each method's own gap, and on each side the charge that HSE06 makes stable there, among those found. The cores' own bands keep their filling.", "cell": "A periodic cell of 576 atoms, 12.3 Å long along the line, has two straight dislocations of opposite sign, joined by a ribbon of intrinsic stacking fault. Each lies 15 Å from the nearest other, and the cell was strained to cancel its mean stress, except along the line. The two cores are chemically unlike. One dislocation takes the defect.", "method": "Plane-wave PAW DFT in our DFT code, at 0 K, with no vibrations or spin–orbit coupling. Every run has a cutoff of 330 eV (the middle of its fade, and below the program's default for many elements) and Gaussian smearing of 0.01 eV. r²SCAN relaxed the structures, at its own lattice. The values in HSE06 and a dielectric-dependent r²SCAN hybrid (15.3% exact exchange, which is 1/ε∞ in r²SCAN) are single points on those. Each supercell's energy follows our DFT code's search for lower electronic states, magnetic ones included. The reference is a perfect supercell of 576 atoms with the same length along the line. Forces are under 0.02 eV/Å, at the k-point (¼, ¼, ¼). Charged cells have Kumagai and Oba's correction, with r²SCAN's static permittivity (a mean of 9.8), and the two cells are aligned by the potential at the atoms farthest from the cores. A charge counts only where our own test finds its carriers bound to the defect, and not spread through the cell or along a core. A carrier that only a hybrid's own relaxation would trap is missed.", "search": "At the core the learned potential PET-MAD made 96 relaxations, from unlike hollows and other places and from random leaps. At each charge of the main search another learned potential relaxed 76 starts. DFT relaxed 8 structures: the lowest of those, and at other charges its own lowest and some with a bond opened. The perfect crystal was searched likewise, with 10 in DFT.", "known_errors": "This kind of calculation missed its small check against measurements. In Si, r²SCAN binds neutral O 44% and neutral B 90% more strongly than measured, and neutral Au 53% more weakly, though measurements average over sites. A weaker check of sites, mostly against images of nitride alloys, passed with 9 of 10: in eight cases in GaN, AlN and diamond (four from one experiment) r²SCAN puts the solute on the observed side of the core, as its size alone would, and in GaN it picks the dislocation that gathers more Al, but not the one that gathers more Mg. Binding energies in other hosts, and the charge levels, are unchecked. In 15 repeats, a cell with 1.8 times the atoms changed r²SCAN's binding by 0.025 eV (3%) on average, and by up to 0.08 eV (20%) for a charged dopant in GaAs. In 5, a longer line changed it by 0.016 eV (1%) on average. In 29 random cases, two searches from different seeds, one twice as wide and neither with exchanges of atoms, gave main values within 0.05 eV in 25. For a vacancy and an interstitial in SiC they differed by 0.6 and 0.7 eV (19 and 66%). In 6 cases the energy at some charge differed by over 0.1 eV, so the other charges and the levels are less sure. On 67 bindings in 14 semiconductors, r²SCAN in VASP differed by 0.024 eV (2%) on average, and at most by 0.18 eV (43%), for Cu in InP. That leaves out five in which VASP ended in another spin state, and those in which it gave no value. In 58 tests of r²SCAN, PBEsol and RPBE on small cells, these settings gave forces within 0.5% of those at 600 eV with the default cores.", "charge": {"at_the_core": -1, "in_the_perfect_crystal": 1}, "binding_energy_eV": {"r²SCAN": 4.35, "HSE06": 3.92, "dielectric-dependent r²SCAN hybrid": 4.16}, "agreement": "All find attraction. They span 0.43 eV, or 10% of their mean size.", "by_charge": {"+3": {"r²SCAN at the core": "changes the other dislocation's bonds, probably by passing carriers to it", "r²SCAN in the perfect crystal": "not calculated"}, "+1": {"r²SCAN at the core": "1 Si at 1.66 Å, 0.0 μB", "r²SCAN in the perfect crystal": "1 C + 1 Si at 1.52–1.63 Å, 0.0 μB", "binding_eV": {"r²SCAN": 3.63, "HSE06": 3.45}}, "0": {"r²SCAN at the core": "1 Si at 1.68 Å, 1.0 μB", "r²SCAN in the perfect crystal": "2 Si at 1.64–1.91 Å, 1.0 μB, and metastable, as freeing carriers to a band gains 0.13 eV"}, "−1": {"r²SCAN at the core": "2 Si at 1.92–2.00 Å, 0.0 μB", "r²SCAN in the perfect crystal": "4 Si + 6 C at 1.89–2.28 Å, 0.0 μB", "binding_eV": {"r²SCAN": 4.05, "HSE06": 4.0}}, "−3": {"r²SCAN at the core": "leaves electrons in a band", "r²SCAN in the perfect crystal": "not calculated"}}, "charge_levels": {"about": "Transitions between the charges that count, in eV above the perfect crystal's valence edge, so with no shallow, hydrogen-like ones. HSE06 has only the charges that r²SCAN makes stable in or near its gap, at the core or in the crystal. The core's are given only within the window in which the clean core stays neutral, as judged by the clean array's bands and by opening a bond to trap two carriers.", "r²SCAN": {"crystal's_gap": 1.72, "in_the_perfect_crystal": {"+1/−1": 0.71}, "window": [0.49, 1.72], "at_the_core": {"0/−1": 0.56}, "binding_eV_with_the_Fermi_level_at_the_window's_ends": [3.68, 4.05]}, "HSE06": {"crystal's_gap": 2.23, "in_the_perfect_crystal": {"+1/−1": 1.15}, "window": [0.53, 2.23], "at_the_core": {"+1/0": 0.84, "0/−1": 0.9}, "binding_eV_with_the_Fermi_level_at_the_window's_ends": [3.45, 4.0]}}, "structures_in_r²SCAN": {"about": "Of the main states. Atoms are given in Å from the guest, with z along the line, and at the core y normal to {111}. The crystal's nearest neighbours are 1.89 Å apart. An interstitial's clean site is the six nearest atoms of the clean cell. A Löwdin charge depends on its basis, and suits only a comparison of the two places.", "clean_core": {"period_ang": 6.16, "in_6.16_ang_of_line": {"rings_of_3_4_5_or_7_atoms": {"5": 3}, "atoms_without_their_four_usual_neighbours": {"C bonded to 1 C and 3 Si": 2}}, "shortest_and_longest_bonds_ang": {"Si–C": [1.81, 1.98], "C–C": [1.74, 1.74]}, "least_and_greatest_bond_angle_deg": [89, 128]}, "at_the_core": {"ang_from_the_core's_middle": 0.2, "side": "level with its middle", "clean_site's_Voronoi_volume_percent_over_the_crystal's": 3.7, "electron's_potential_energy_at_the_clean_site_over_the_far_atoms'_eV": -0.38, "nearest_atoms": "2 Si at 1.92–2.00 Å", "host_atoms_that_moved_over_0.3_bonds": 0, "Lowdin_charge_e": -0.5, "moment_added_to_the_cell_muB": 0.0, "charge_correction_eV": 0.09, "atoms": ["F 0.00 0.00 0.00", "Si 1.45 0.11 1.26", "Si -1.49 0.13 -1.32", "C -0.06 -0.62 2.32", "C 0.00 -0.63 -2.34", "Si -1.66 0.14 1.89", "Si 1.63 0.12 -1.93", "C 2.47 -0.48 -0.29", "C -2.49 -0.48 0.25", "C 1.39 2.02 0.93", "C -1.40 2.04 -1.00", "Si 0.44 2.61 -0.70", "Si -0.04 -2.41 1.64", "Si -0.01 -2.42 -1.66", "C 0.81 -2.93 -0.03", "C -1.42 2.04 2.11", "C 1.41 2.01 -2.17"]}, "in_the_perfect_crystal": {"nearest_atoms": "1 C + 1 Si at 1.52–1.63 Å", "host_atoms_that_moved_over_0.3_bonds": 2, "Lowdin_charge_e": -0.26, "moment_added_to_the_cell_muB": 0.0, "charge_correction_eV": 0.1, "atoms": ["F 0.00 0.00 0.00", "C -0.20 1.46 -0.36", "Si -0.19 -1.59 -0.34", "C 0.72 -1.82 1.25", "Si -1.14 1.69 1.27", "Si 1.67 1.69 -0.36", "C -2.00 -1.74 -0.35", "C 0.70 -1.73 -1.92", "Si -1.13 1.61 -1.97", "C -0.20 0.88 2.70", "C 2.44 0.88 1.17", "Si -0.20 -1.04 2.72", "Si 2.46 -1.04 1.19", "C -2.84 0.89 1.18", "C 2.45 0.89 -1.88", "Si -2.85 -1.02 1.20", "Si 2.47 -1.02 -1.87"]}}, "run_times": ["r²SCAN relaxation of the host alone in the dipole's cell, with a search for lower electronic states, in our DFT code (576 atoms): 290 s on 16 vCPUs (AMD EPYC).", "a search of a defect's sites and shapes, with the learned potential PET-MAD, 2 runs (576 atoms): 643 to 728 s each on 16 vCPUs (AMD EPYC).", "r²SCAN relaxation of the defect in the dipole's cell, with a search for lower electronic states, in our DFT code, 8 runs (577 atoms): 19 to 51 s each on one H100.", "relaxations with a learned potential, and not DFT, 10 runs (577 atoms): 10 to 29 s each on one shared H100.", "r²SCAN relaxation of the host after the guest has left, in the dipole's cell, with a search for lower electronic states, in our DFT code (576 atoms): 19 s on one H100.", "HSE06 single point of the defect in the dipole's cell, with a search for lower electronic states, in our DFT code, 3 runs (577 atoms): 30 to 31 s each on one H100.", "HSE06 single point of the host alone in the dipole's cell, with a search for lower electronic states, in our DFT code (576 atoms): 27 s on one H200.", "r²SCAN relaxation of carriers that the clean core traps, in the dipole's cell, with a search for lower electronic states, in our DFT code, 2 runs (576 atoms): 24 to 25 s each on one H100.", "HSE06 single point of carriers that the clean core traps, in the dipole's cell, with a search for lower electronic states, in our DFT code (576 atoms): 36 s on one H100.", "dielectric-dependent r²SCAN hybrid single point of the defect in the dipole's cell, with a search for lower electronic states, in our DFT code (577 atoms): 40 s on one H100.", "dielectric-dependent r²SCAN hybrid single point of the host alone in the dipole's cell, with a search for lower electronic states, in our DFT code (576 atoms): 38 s on one H200.", "r²SCAN relaxation of the host alone in the perfect supercell, with a search for lower electronic states, in our DFT code (576 atoms): 245 s on 16 vCPUs (AMD EPYC).", "r²SCAN relaxation of the defect in the perfect supercell, with a search for lower electronic states, in our DFT code, 10 runs (577 atoms): 18 to 37 s each on one H100.", "HSE06 single point of the defect in the perfect supercell, with a search for lower electronic states, in our DFT code, 2 runs (577 atoms): 29 to 31 s each on one H100.", "HSE06 single point of the host alone in the perfect supercell, with a search for lower electronic states, in our DFT code (576 atoms): 29 s on one H200.", "dielectric-dependent r²SCAN hybrid single point of the defect in the perfect supercell, with a search for lower electronic states, in our DFT code (577 atoms): 40 s on one H100.", "dielectric-dependent r²SCAN hybrid single point of the host alone in the perfect supercell, with a search for lower electronic states, in our DFT code (576 atoms): 36 s on one H200."]}